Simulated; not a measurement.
{"formula": "Ca3AlO", "space_group": "Pm-3m", "property": "pair of antisites", "of": {"defect": "Al and Ca on each other's sites", "charge": 0}, "method": {"name": "r²SCAN supercell, relaxed in a fixed cell", "program": "dft", "known_error": "It wasn't checked against measurement; in our tests larger cells changed it by up to 0.52 eV, and may change it by more where the two atoms aren't neighbours or leave their sites."}, "notes": ["Two nearby atoms of unlike elements, from among Al and Ca, were exchanged in a ferromagnetic supercell of 50 atoms that repeats every 10.8 Å, and all atoms were relaxed in the fixed cell.", "The remaining notes are on the crystal's structure and ground state.", "r²SCAN can give a metal moments that are too large, or that the real one lacks, and can choose the wrong order."], "caution": "Some of these results are doubtful; see the notes after them.", "structure": {"cell": {"a": 4.822}, "sites": [["Ca", "3c", 0, 0.5, 0.5], ["Al", "1a", 0, 0, 0], ["O", "1b", 0.5, 0.5, 0.5]], "relaxed_in": "r²SCAN", "starting_structure": "a calculated one, made by putting other elements into a structure from the Materials Project or the Crystallography Open Database and relaxing it with the learned potential PET-OMat"}, "values": {"energy_to_exchange_two_nearby_atoms_eV": 3.17}, "ground_state": {"method": "r²SCAN", "program": "dft", "energy_above_hull_meV_per_atom": 13, "magnetic_order": "ferromagnetic", "kind_of_order_is_decided_in_this_method": false}, "notes_on_the_results": {"notes": ["The pair is Al–Ca (3.41 Å), whose exchange takes 3.17 eV.", "The mean distance to the atoms that were nearest to each site goes from 3.41 to 3.61 Å with Ca on Al's site (11 Ca and 1 Al, which end at 3.33 to 3.93 Å) and from 2.41 to 2.55 Å with Al on Ca's site (2 O, which end at 1.92 to 3.17 Å). Those atoms are each site's nearest before the swap, and needn't be so afterwards. The distances that shorten by 0.4 Å or more, to under 3.6 Å, are 1 Al–Ca from 3.41 to 3.01 Å, 1 Al–O from 2.41 to 1.92 Å and 1 Al–Al from 3.41 to 2.99 Å.", "It changes the crystal's net moment by −3.93 μB. The supercell loses most of its net moment, so a lone defect's effect on the moment may be very different.", "A learned potential (PET-OMat) gave DFT its first guess. It also pushed the atoms around this pair to look for other minima, and the lowest that it reached in that way led DFT to the same energy as another starting structure.", "The remaining notes are on the crystal's structure and ground state.", "The magnetic order is undecided, since a rougher run with opposed spins, which are slight within the atomic spheres, ended near or below parallel spins and wasn't followed up."]}, "run_times": {"this_property": ["The learned potential PET-OMat, relaxations of a supercell with an antisite pair (50 atoms, 1 defect position): 30 s on 16 vCPUs (AMD EPYC).", "r²SCAN relaxation in a fixed cell, 5 runs (50 atoms, 18 k-points, spin-polarised, 5 steps): 5.0 to 13 min each on 16 vCPUs (Intel Xeon), summing to 40 min.", "r²SCAN single point, 2 runs: 78 s (5 atoms, 1,500 k-points, spin-polarised) and 6.3 min (50 atoms, 150 k-points) on 16 vCPUs (Intel Xeon).", "r²SCAN single point (5 atoms, 180 k-points, spin-polarised): 32 s on 4 vCPUs (Intel Xeon).", "Together these used 13 vCPU-hours.", "Its runs, timed or not, include those on the perfect crystal."]}}